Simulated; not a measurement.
{"material": "amorphous SiO₂/largely crystalline HfO₂ with an oxide layer of Pb", "family": "dipole layers between amorphous silica and largely crystalline hafnia", "design": {"dopant": "Pb", "codopant": null, "share": 50}, "added_cations_1e14_per_cm2": {"Pb": 7.26}, "method": "Learned potentials made this structure. NEP89 quenched the two films, and PET-MAD relaxed them, and then, with every mass set to 25 u, melted the middle of the stack at 5000 K, held it at 3200 K for 4.5 ps, cooled it to 1400 K in 9 ps and then to 100 K, and relaxed it. r²SCAN at 500 eV (PAW, Γ point, dipole correction) then relaxed it for up to 12 steps, towards 0.12 eV/Å. Atoms tagged 0 stayed where the potentials put them, and those tagged 2 moved as one body. The undoped stacks' and crystalline oxides' values were calculated beforehand in the DFT code, with the same PAW files. A threshold shift is the vacuum step of a blank, which is the same stack with a layer of HfO₂, less this stack's.", "check_against_measurements": "This method missed its check: for six elements, differences between mean shifts were 0.32 V off, where 0.25 was allowed and predicting no change gives 0.44. That supports a large change's direction, and not its size. The other quantities are unchecked. No measured shift was compared for Pb.", "limits": "There is no silicon channel, gate metal or fixed charge, and the layer was put at the interface by hand. The potentials have no explicit long-range electrostatics. PET-MAD's energies favour large dipoles more than r²SCAN's do, so it probably exaggerates differences between layers. The slab's free faces can set its gap. The melt's height is fixed by an assumed volume for each oxide, which the added thickness mostly repeats.", "note": "This is one small glass. Its step scatters from glass to glass by 0.6 to 1.2 V, depending on the layer, so only the mean of many is a prediction. A state's shares are as the DFT code divides it among the atoms, and another division would give other shares.", "zero_of_the_shifts": "The blank only adds HfO₂ to HfO₂, which should shift nothing, yet its vacuum step lies 0.26 ± 0.05 V from that of the stack with no layer, for an unknown cause. So the zero of these shifts is unsure by about that much, and those from the blank were mostly more negative than the measured ones.", "threshold_shift_of_all_cells_V": {"mean": -0.876, "standard_error": 0.071, "cells": 128, "mean_from_the_stack_with_no_layer": -0.611}, "r2SCAN": {"vacuum_step_hafnia_less_silica_eV": -0.65, "slab_gap_eV": 3.631, "highest_filled_state_shares": {"O": 0.72, "Si": 0.02, "Hf": 0.02, "Pb": 0.24}, "lowest_empty_state_shares": {"O": 0.42, "Si": 0.03, "Hf": 0.05, "Pb": 0.51}, "threshold_shift_V": -0.976, "largest_force_left_eV_per_angstrom": 0.103, "dopants": {"Pb": {"effective_coordination_number": 3.84, "oxygen_bond_angstrom": 2.374, "share_of_its_oxygens_on_Si": 0.32, "share_of_its_oxygens_on_Hf": 0.68}}, "Si_O_Si_bridges": 44, "oxygens_on_one_Si": 8, "O_O_bonds": 0}, "structure_from_the_learned_potentials": {"cell_angstrom": [10.5, 10.5, 30.0], "elements": "O O O Si O Si Si Si O O O O O O Si O Si Si O O O O O O Si O Si O O Si Si Si O Si O O O Si Si O O O O O O O O Si O O O Si O Si O O O O O O Si O Si O Si O Si O Si O Si O O O O O O O Hf O O O O O O Hf Hf Hf O Hf O Hf O O Hf O O O O O O O O O O Hf O O Hf O O O O Hf O Hf Hf O O O O Hf O Hf O O Hf O O O Hf Hf O O Hf Hf Hf Hf O Hf Hf O O Hf Pb Pb O Pb Pb Pb O O Pb Pb O Pb O O O O", "tags": "1010001111111110011110001100010101011111001110111010111000000010011100001121121121221222111112221212112112221122111122222121122111112122222122211111111111111111", "positions_angstrom": [[3.726, 8.464, 10.527], [4.009, 0.845, 5.952], [1.871, 1.475, 12.19], [4.506, 9.771, 6.067], [3.148, 3.468, 6.42], [2.521, 4.906, 7.016], [2.975, 4.856, 9.887], [9.178, 2.949, 9.462], [4.217, 10.42, 12.373], [9.78, 5.908, 11.408], [9.838, 1.867, 12.771], [10.084, 8.298, 12.572], [1.473, 5.304, 10.2], [7.866, 7.01, 12.65], [9.043, 10.472, 15.941], [4.399, 2.02, 8.312], [7.486, 9.611, 6.259], [4.117, 2.132, 9.881], [2.851, 0.552, 14.547], [3.051, 3.292, 10.243], [5.431, 2.536, 10.728], [7.993, 0.663, 6.117], [10.472, 0.589, 6.502], [8.596, 8.468, 5.844], [4.322, 9.961, 10.813], [5.632, 7.31, 11.758], [9.773, 7.464, 6.4], [3.448, 8.718, 5.356], [9.188, 4.302, 8.53], [2.691, 0.284, 12.994], [3.411, 1.947, 7.015], [6.412, 6.245, 12.709], [0.634, 7.739, 5.511], [0.565, 2.431, 11.905], [2.069, 1.305, 7.673], [1.942, 9.344, 12.717], [1.586, 6.648, 12.445], [9.084, 7.363, 11.677], [0.805, 5.422, 11.661], [7.941, 3.114, 10.471], [2.666, 6.396, 6.308], [0.243, 10.16, 8.897], [8.957, 8.237, 10.267], [7.014, 2.368, 12.814], [0.899, 3.986, 12.411], [9.349, 5.873, 6.327], [5.774, 9.866, 10.031], [1.125, 8.177, 12.028], [1.003, 8.211, 10.395], [8.902, 1.745, 8.396], [3.486, 0.665, 10.146], [9.834, 4.478, 7.041], [4.056, 5.778, 10.634], [6.689, 3.231, 11.486], [0.027, 2.61, 10.34], [1.863, 9.152, 7.196], [10.144, 7.732, 7.977], [6.03, 9.548, 5.486], [9.42, 3.087, 6.236], [0.948, 4.583, 7.19], [9.185, 1.55, 6.795], [3.348, 5.159, 8.373], [4.772, 7.201, 10.415], [7.209, 9.273, 7.821], [2.166, 7.961, 6.082], [9.067, 0.943, 17.289], [10.313, 8.615, 9.344], [6.509, 4.787, 11.941], [1.078, 0.036, 7.557], [4.611, 9.432, 7.665], [5.838, 8.989, 8.619], [5.655, 7.423, 9.008], [8.516, 5.978, 18.814], [8.389, 4.447, 20.794], [1.722, 4.409, 24.592], [8.611, 2.401, 19.369], [0.967, 7.903, 20.868], [4.161, 0.9, 24.642], [1.866, 9.762, 20.499], [5.991, 9.533, 18.863], [1.757, 2.662, 22.635], [4.346, 4.713, 17.087], [1.721, 0.908, 24.588], [6.974, 7.903, 24.592], [6.354, 3.415, 18.744], [5.599, 4.403, 23.118], [0.351, 4.405, 23.116], [8.267, 6.152, 24.216], [0.753, 2.718, 18.944], [10.115, 0.975, 19.083], [5.992, 6.106, 18.899], [1.799, 5.991, 20.467], [5.77, 7.831, 20.93], [4.164, 4.402, 24.642], [5.598, 0.901, 23.119], [9.412, 0.904, 24.644], [3.149, 0.891, 20.634], [1.759, 9.653, 22.634], [4.899, 7.795, 16.902], [9.415, 4.404, 24.642], [3.49, 9.215, 19.477], [5.897, 1.172, 17.388], [9.73, 2.656, 22.826], [0.578, 4.344, 20.995], [8.772, 10.293, 19.89], [8.265, 9.651, 24.218], [9.735, 9.657, 22.828], [4.482, 2.651, 22.829], [7.131, 9.533, 20.542], [3.099, 4.38, 20.637], [7.009, 6.154, 22.633], [9.733, 6.154, 22.823], [5.774, 4.441, 20.988], [7.55, 2.421, 17.395], [8.336, 7.854, 20.605], [9.756, 4.34, 19.179], [8.264, 2.653, 24.219], [4.484, 9.65, 22.826], [7.01, 9.648, 22.635], [6.974, 4.406, 24.589], [1.723, 7.902, 24.586], [7.071, 2.864, 20.575], [1.76, 6.15, 22.63], [4.825, 7.804, 18.92], [0.632, 5.835, 18.88], [4.484, 6.151, 22.826], [0.348, 0.907, 23.119], [0.93, 10.005, 18.74], [3.403, 6.417, 19.283], [3.78, 2.62, 18.957], [4.45, 0.61, 18.974], [2.105, 2.647, 20.463], [9.415, 7.902, 24.639], [0.602, 0.946, 20.976], [0.351, 7.903, 23.114], [5.602, 7.901, 23.119], [3.015, 6.151, 24.214], [3.014, 2.653, 24.217], [4.164, 7.901, 24.643], [7.28, 6.154, 20.499], [3.015, 9.65, 24.216], [7.007, 2.652, 22.636], [6.971, 0.902, 24.589], [4.538, 4.531, 19.115], [5.909, 9.7, 15.958], [4.25, 2.436, 16.187], [3.38, 0.472, 17.34], [7.291, 5.628, 16.818], [3.959, 6.249, 15.519], [8.477, 3.348, 14.303], [8.978, 3.931, 17.283], [8.227, 1.016, 14.919], [2.057, 9.592, 16.14], [9.803, 7.894, 18.79], [0.022, 10.152, 15.488], [8.2, 0.386, 12.732], [5.874, 6.122, 14.2], [6.761, 3.403, 15.859], [8.06, 9.211, 16.23], [6.09, 0.97, 20.809]]}, "structure_after_r2SCAN": {"cell_angstrom": [10.5, 10.5, 30.0], "elements": "O O O Si O Si Si Si O O O O O O Si O Si Si O O O O O O Si O Si O O Si Si Si O Si O O O Si Si O O O O O O O O Si O O O Si O Si O O O O O O Si O Si O Si O Si O Si O Si O O O O O O O Hf O O O O O O Hf Hf Hf O Hf O Hf O O Hf O O O O O O O O O O Hf O O Hf O O O O Hf O Hf Hf O O O O Hf O Hf O O Hf O O O Hf Hf O O Hf Hf Hf Hf O Hf Hf O O Hf Pb Pb O Pb Pb Pb O O Pb Pb O Pb O O O O", "tags": "1010001111111110011110001100010101011111001110111010111000000010011100001121121121221222111112221212112112221122111122222121122111112122222122211111111111111111", "positions_angstrom": [[3.72, 8.468, 10.501], [4.009, 0.845, 5.952], [1.893, 1.473, 12.156], [4.506, 9.771, 6.067], [3.148, 3.468, 6.42], [2.521, 4.906, 7.016], [2.978, 4.86, 9.887], [9.188, 2.951, 9.458], [4.227, 10.415, 12.352], [9.786, 5.912, 11.4], [9.851, 1.836, 12.687], [10.094, 8.292, 12.569], [1.474, 5.308, 10.183], [7.867, 7.018, 12.625], [9.177, 10.598, 15.904], [4.399, 2.02, 8.312], [7.486, 9.611, 6.259], [4.125, 2.135, 9.883], [2.906, 0.598, 14.522], [3.059, 3.296, 10.24], [5.446, 2.54, 10.717], [7.993, 0.663, 6.117], [10.472, 0.589, 6.502], [8.596, 8.468, 5.844], [4.32, 9.961, 10.796], [5.632, 7.334, 11.744], [9.773, 7.464, 6.4], [3.448, 8.718, 5.356], [9.188, 4.302, 8.53], [2.71, 0.29, 12.986], [3.411, 1.947, 7.015], [6.414, 6.258, 12.68], [0.634, 7.739, 5.511], [0.588, 2.42, 11.859], [2.069, 1.305, 7.673], [1.959, 9.348, 12.711], [1.593, 6.644, 12.43], [9.093, 7.368, 11.67], [0.81, 5.422, 11.647], [7.957, 3.114, 10.467], [2.666, 6.396, 6.308], [0.243, 10.16, 8.897], [8.964, 8.246, 10.262], [7.03, 2.399, 12.805], [0.901, 3.976, 12.378], [9.349, 5.873, 6.327], [5.774, 9.872, 10.019], [1.137, 8.18, 12.03], [1.01, 8.214, 10.391], [8.902, 1.745, 8.396], [3.489, 0.668, 10.13], [9.834, 4.478, 7.041], [4.054, 5.781, 10.638], [6.699, 3.246, 11.475], [0.058, 2.62, 10.294], [1.863, 9.152, 7.196], [10.144, 7.732, 7.977], [6.03, 9.548, 5.486], [9.42, 3.087, 6.236], [0.948, 4.583, 7.19], [9.185, 1.55, 6.795], [3.348, 5.159, 8.373], [4.765, 7.205, 10.409], [7.209, 9.273, 7.821], [2.166, 7.961, 6.082], [9.218, 1.197, 17.155], [10.317, 8.615, 9.347], [6.513, 4.812, 11.893], [1.078, 0.036, 7.557], [4.611, 9.432, 7.665], [5.838, 8.989, 8.619], [5.655, 7.423, 9.008], [8.62, 6.205, 18.708], [8.494, 4.679, 20.694], [1.83, 4.642, 24.484], [8.722, 2.621, 19.284], [1.063, 8.132, 20.764], [4.269, 1.132, 24.534], [1.958, 9.982, 20.395], [6.086, 9.746, 18.748], [1.865, 2.895, 22.527], [4.452, 4.874, 17.001], [1.829, 1.141, 24.48], [7.082, 8.136, 24.484], [6.468, 3.652, 18.642], [5.706, 4.636, 23.01], [0.458, 4.638, 23.008], [8.375, 6.385, 24.108], [0.864, 2.955, 18.836], [10.229, 1.213, 18.977], [6.091, 6.325, 18.801], [1.885, 6.226, 20.352], [5.877, 8.061, 20.824], [4.272, 4.634, 24.534], [5.706, 1.134, 23.011], [9.519, 1.137, 24.536], [3.233, 1.109, 20.557], [1.867, 9.886, 22.526], [4.991, 7.982, 16.821], [9.522, 4.636, 24.534], [3.587, 9.44, 19.386], [6.0, 1.387, 17.325], [9.838, 2.889, 22.718], [0.674, 4.576, 20.886], [8.855, 10.521, 19.732], [8.373, 9.884, 24.11], [9.843, 9.89, 22.72], [4.59, 2.884, 22.721], [7.234, 9.766, 20.428], [3.189, 4.62, 20.545], [7.116, 6.387, 22.525], [9.841, 6.387, 22.715], [5.878, 4.669, 20.885], [7.646, 2.618, 17.323], [8.437, 8.094, 20.48], [9.86, 4.569, 19.073], [8.372, 2.886, 24.111], [4.591, 9.883, 22.718], [7.118, 9.881, 22.527], [7.081, 4.638, 24.481], [1.831, 8.135, 24.478], [7.178, 3.102, 20.475], [1.867, 6.383, 22.522], [4.917, 8.015, 18.836], [0.737, 6.047, 18.76], [4.592, 6.384, 22.718], [0.455, 1.14, 23.011], [1.041, 10.242, 18.62], [3.495, 6.64, 19.176], [3.894, 2.843, 18.911], [4.547, 0.83, 18.915], [2.213, 2.881, 20.362], [9.523, 8.134, 24.53], [0.686, 1.172, 20.863], [0.458, 8.136, 23.006], [5.71, 8.134, 23.011], [3.122, 6.384, 24.106], [3.121, 2.886, 24.109], [4.271, 8.134, 24.534], [7.39, 6.388, 20.392], [3.123, 9.883, 24.108], [7.115, 2.885, 22.528], [7.078, 1.135, 24.481], [4.635, 4.752, 19.035], [6.093, 9.867, 15.957], [4.367, 2.607, 16.067], [3.47, 0.73, 17.282], [7.382, 5.812, 16.712], [3.997, 6.429, 15.492], [8.577, 3.393, 14.232], [9.055, 4.15, 17.179], [8.291, 1.022, 14.832], [2.166, 9.727, 16.212], [9.877, 8.135, 18.623], [0.149, 10.26, 15.447], [8.183, 0.401, 12.674], [5.868, 6.142, 14.162], [6.883, 3.519, 15.737], [8.233, 9.346, 16.352], [6.188, 1.199, 20.698]]}, "run_times": ["melt and quench of 2 cells with the learned potential PET-MAD, 64 runs (160 atoms): 1,930 to 5,071 s each on 4 vCPUs (AMD EPYC, Intel Xeon).", "r²SCAN relaxation, 128 runs (160 atoms): 90 to 915 s each on 16 vCPUs (AMD EPYC, Intel Xeon).", "HSE06 single point, 4 runs (160 atoms): 415 to 471 s each on 16 vCPUs (AMD EPYC)."]}